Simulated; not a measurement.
{"formula": "SrMgSn", "space_group": "Pnma", "property": "band gap", "method": {"name": "HSE06, without phonons or spin–orbit coupling, but for the values that name the coupling", "program": "dft", "known_error": "In our tests HSE06 closed several narrow gaps, of up to 0.3 eV, and an optical one of 0.75 eV. A zero can also be false where the real crystal has a lower symmetry."}, "caution": "The crystal's structure or ground state is in some doubt; see the notes after the results.", "structure": {"cell": {"a": 8.209, "b": 4.888, "c": 8.856}, "sites": [["Sr", "4c", 0.0109, 0.25, 0.1895], ["Mg", "4c", 0.1474, 0.25, 0.5678], ["Sn", "4c", 0.2788, 0.25, 0.8931]], "relaxed_in": "r²SCAN", "starting_structure": "a measured one from the Crystallography Open Database"}, "values": {"band_gap_eV": 0.0, "band_gap_with_spin_orbit_eV": 0.0}, "ground_state": {"method": "r²SCAN", "program": "dft", "energy_above_hull_meV_per_atom": 0, "band_gap_eV": 0.0, "band_gap_with_spin_orbit_eV": 0.0, "magnetic_order": "none"}, "notes_on_the_results": {"notes": ["The bands touch, cross or nearly do, so any gap is under 0.05 eV.", "The band edges aren't followed once the gap has closed, so how far the bands overlap or have crossed is unknown.", "When HSE06 is made self-consistent with spin–orbit coupling, any gap is still under 0.05 eV.", "The remaining notes are on the crystal's structure and ground state.", "The ground state's bands, in r²SCAN, touch or overlap only slightly, and that functional can close a real gap."]}, "run_times": {"this_property": ["HSE06 single point with band energies (12 atoms, 54 k-points, bands at 6 k-points): 27 s on 16 vCPUs (AMD EPYC).", "HSE06+SOC single point with band energies (12 atoms, 54 k-points, bands at 2 k-points): 2.4 min on 32 vCPUs (AMD EPYC).", "Together these used 85 vCPU-minutes."]}}